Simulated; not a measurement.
{"formula": "YOF", "space_group": "F-43m", "property": "phonon spectrum", "method": {"name": "harmonic phonons by finite displacements in r²SCAN", "program": "The DFT code for the forces and phonopy 4.13 for the interpolation, with our own scripts for the force constants and sums", "known_error": "In our tests of r²SCAN on insulators without moments, the highest optical frequency at Γ, without any longitudinal shift, was typically 1.3% from the measured one (91 crystals) and the entropy at 298 K 1.2% (62), with nine in ten within about 6 and 4%, but one soft polar mode was 30% too low."}, "notes": ["The force constants are from frozen waves at 16 distinct wavevectors, on a superlattice that is at least 22 Å across.", "The LO–TO splitting is from Born charges and ε∞ found by perturbation theory with r²SCAN.", "The optical frequencies at Γ are without the shift of the longitudinal modes.", "The sums over the modes are given whether or not the crystal survives to each temperature, and leave out anharmonicity and thermal expansion.", "An instability between the calculated wavevectors could be missed, as could a weak one to a uniform strain.", "The Debye temperature is that of a Debye spectrum with the same mean frequency, and can lie far from the usual one, which rests on the sound waves.", "The dispersion's lines are in the reciprocal axes of the conventional cell, and run from Γ up to the wave that doubles the primitive cell. A point with * is interpolated, which is least sure for the lowest branches, and can make a real mode imaginary. At ζ = 0 the longitudinal modes have their shift for that direction.", "The remaining notes are on the crystal's structure and ground state.", "The gap in r²SCAN is typically 20 to 30% too narrow, by our tests."], "values": {"has_imaginary_modes": false, "highest_frequency_cm-1": 564, "optical_frequencies_at_gamma_cm-1": [268, 268, 268, 434, 434, 434], "highest_longitudinal_frequency_at_gamma_cm-1": 564, "frequencies_at_zone_boundary_cm-1": {"L": [129, 129, 249, 332, 332, 377, 382, 382, 491], "X": [150, 150, 185, 258, 258, 293, 426, 426, 533]}, "dispersion_cm-1": {"(ζ, 0, 0)": {"ζ = 0": [0, 0, 0, 268, 268, 413, 434, 434, 564], "ζ = 1/4*": [51, 51, 114, 267, 267, 395, 433, 433, 559], "ζ = 1/2*": [98, 98, 209, 262, 262, 338, 432, 432, 549], "ζ = 3/4*": [135, 135, 246, 259, 259, 272, 428, 428, 538], "ζ = 1": [150, 150, 185, 258, 258, 293, 426, 426, 533]}, "(ζ, ζ, 0)": {"ζ = 0": [0, 0, 0, 268, 268, 413, 434, 434, 564], "ζ = 1/4*": [77, 88, 141, 266, 293, 392, 415, 435, 546], "ζ = 1/2*": [132, 159, 211, 264, 336, 344, 371, 444, 509], "ζ = 3/4*": [148, 183, 209, 260, 287, 290, 408, 437, 517], "ζ = 1": [150, 150, 185, 258, 258, 293, 426, 426, 533]}, "(ζ, ζ, ζ)": {"ζ = 0": [0, 0, 0, 268, 268, 413, 434, 434, 564], "ζ = 1/8*": [54, 54, 89, 274, 274, 408, 429, 429, 556], "ζ = 1/4*": [97, 97, 169, 291, 291, 391, 416, 416, 535], "ζ = 3/8*": [121, 121, 228, 316, 316, 380, 395, 395, 506], "ζ = 1/2": [129, 129, 249, 332, 332, 377, 382, 382, 491]}}, "density_of_states": {"bin_width_cm-1": 40, "percent_of_modes": [0, 1, 4, 13, 6, 9, 14, 11, 7, 7, 14, 3, 6, 5, 0]}, "mean_frequency_cm-1": 304, "mean_frequency_by_element_cm-1": {"Y": 190, "O": 392, "F": 332}, "debye_temperature_of_the_mean_frequency_K": 584, "widest_gap_cm-1": 37, "branch_groups": [{"branches": 8, "range_cm-1": [0, 454], "kinetic_energy_percent": {"Y": 37, "F": 35, "O": 28}}, {"branches": 1, "range_cm-1": [491, 564], "kinetic_energy_percent": {"O": 72, "F": 21}}], "zero_point_energy_meV_per_atom": 56.6, "vibrational_free_energy_meV_per_atom": {"50 K": 57, "100 K": 55, "200 K": 47, "298 K": 30, "600 K": -61, "1000 K": -238}, "vibrational_entropy_J_per_K_mol_atoms": {"50 K": 0.8, "100 K": 4.1, "200 K": 12.8, "298 K": 20.3, "600 K": 36.0, "1000 K": 48.3}, "isochoric_heat_capacity_J_per_K_mol_atoms": {"50 K": 2.2, "100 K": 8.2, "200 K": 16.8, "298 K": 20.6, "600 K": 23.7, "1000 K": 24.5}, "isochoric_specific_heat_at_298_K_J_per_g_K": 0.498, "mean_on_site_force_constant_N_per_m": {"Y": 224, "O": 155, "F": 133}, "rms_displacement_along_one_axis_at_298_K_Å": {"Y": 0.063, "O": 0.075, "F": 0.078}, "rms_displacement_along_one_axis_at_0_K_Å": {"Y": 0.034, "O": 0.055, "F": 0.055}}, "structure": {"cell": {"a": 5.382}, "sites": [["Y", "4a", 0, 0, 0], ["O", "4c", 0.25, 0.25, 0.25], ["F", "4d", 0.75, 0.75, 0.75]], "relaxed_in": "r²SCAN", "starting_structure": "a calculated one from the Materials Project"}, "ground_state": {"method": "r²SCAN", "program": "dft", "energy_above_hull_meV_per_atom": 47, "magnetic_order": "none"}, "notes_on_the_results": {"notes": ["The zone's boundary is listed only where a wave doubles the cell. The softest mode there has 94% of its kinetic energy on Y, and moves the atoms mostly across the wavevector. Y moves furthest.", "The remaining notes are on the crystal's structure and ground state.", "The crystal lies 47 meV per atom above another structure of this formula, a measured one (COD 2106385) in space group R-3m."]}, "run_times": {"this_property": ["r²SCAN single point, 69 runs: from 7 s (3 atoms, 6×6×6 k-mesh) to 22 s (18 atoms, 36 k-points) on 4 vCPUs (AMD EPYC), summing to 20 min.", "r²SCAN DFPT permittivity and Born charges with their ground state (3 atoms, 6×6×6 k-mesh, further k-points of its own for the field's response): 7 s on 4 vCPUs (AMD EPYC).", "phonopy, phonon spectrum and thermal properties from given force constants (3 atoms): 2 s on 4 vCPUs (Intel Xeon).", "phonopy, phonon density of states from given force constants (3 atoms): 3 s on 4 vCPUs (Intel Xeon).", "phonopy, phonon dispersion from given force constants (3 atoms): 2 s on 4 vCPUs (Intel Xeon).", "Together these used 80 vCPU-minutes."]}}